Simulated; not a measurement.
{"formula": "CuMnTiS4", "space_group": "Imma", "property": "orbital make-up of the electronic states", "method": {"name": "r²SCAN, with Löwdin's projections of the states", "program": "our DFT code", "known_error": "In our tests on 61 crystals, our DFT code and VASP agreed within 0.05 eV on a centre and 1 point on a share nine times in ten, but another choice of orbitals often changes a share by 10 to 60% of itself, and typically moves a centre by 0.1 eV, or by 0.3 for an early metal's d and 0.7 for a metal's p."}, "notes": ["Our DFT code projects the states on free atoms' orbitals, made orthogonal by Löwdin's method, and our own script averages over energy, so counts and shares are approximate.", "A shell's centre is the mean energy of the middle 80% of its filled states, over all its element's atoms, and its marks are the means around their 10% and 90% points. Its count includes its share of the bonds, so a formally empty shell has one too.", "Energies are from the Fermi level, and states are counted down to −12 eV, or −17 for Ti 3d and S 3p. A shell may have gaps between its marks, so its centre is a mean and needn't be a level. Weight in a distant band can pull a mark far out, and the centre too.", "Densities of states are of both spins, and are converged to about 5%, except beside narrow peaks and in dips. Those at the Fermi level are averaged over about 0.1 eV, so beside a steep edge they take in its tail.", "The rest of the states lies in shells that aren't named, such as most elements' outer s, or in no orbital, as between the atoms. Most metals' empty p shells aren't projected on, so their neighbours' counts and shares take in part of that weight.", "The remaining notes are on the crystal's structure and ground state.", "Without a U, r²SCAN can turn an insulating sulfide or selenide with moments into a metal, as r²SCAN did GaV₄S₈ in our tests, though most such metals had no gap in HSE06 either.", "r²SCAN can give a metal moments that are too large, or that the real one lacks, and can choose the wrong order."], "structure": {"cell": {"a": 7.018, "b": 7.142, "c": 9.919}, "sites": [["Cu", "4e", 0, 0.25, 0.6255], ["Mn", "4a", 0, 0, 0], ["Ti", "4c", 0.25, 0.25, 0.25], ["S", "8h", 0, 0.0115, 0.245], ["S", "8i", 0.2388, 0.25, 0.0064]], "relaxed_in": "r²SCAN", "starting_structure": "a calculated one, made by putting other elements into a structure from the Materials Project or the Crystallography Open Database and relaxing it with the learned potential PET-OMat"}, "values": {"filled_shells": {"Cu 3d": {"electrons_per_atom": 9.6, "centre_eV": -2.49, "lower_mark_eV": -4.4, "upper_mark_eV": -1.3}, "Mn 3d": {"electrons_per_atom": 5.3, "centre_eV": -3.59, "lower_mark_eV": -5.2, "upper_mark_eV": -1.5}, "Ti 3d": {"electrons_per_atom": 2.6, "centre_eV": -3.38, "lower_mark_eV": null, "upper_mark_eV": -0.8}, "S 3p": {"electrons_per_atom": 4.8, "centre_eV": -3.79, "lower_mark_eV": -5.7, "upper_mark_eV": -1.4}}, "states_at_the_fermi_level_per_eV_per_atom": 0.27, "mean_states_per_eV_per_atom_in_ranges_from_the_fermi_level": {"−1.5 to 0 eV": 0.47, "−0.3 to 0 eV": 0.3, "0 to 0.3 eV": 0.32, "0 to 1.5 eV": 0.64}, "shares_at_the_fermi_level_percent": {"S 3p": 41, "Ti 3d": 27, "Mn 3d": 19, "Cu 3d": 7, "the rest": 6}, "states_at_the_fermi_level_per_eV_per_atom_of_its_element": {"Cu 3d": 0.13, "Mn 3d": 0.35, "Ti 3d": 0.52, "S 3p": 0.19}}, "ground_state": {"method": "r²SCAN", "program": "our DFT code", "energy_above_hull_meV_per_atom": 3, "magnetic_order": "ferromagnetic"}, "notes_on_the_results": {"notes": ["Part of Ti 3d lies far down, among the s bands, which pull its lower mark down to −8.4 eV, so that isn't given as a value.", "Within 1.5 eV of the Fermi level the density of states, per eV and atom and averaged over about 0.1 eV, is highest (1.08) at −1.45 eV. Within 1.5 eV of the Fermi level it is lowest (0.22) at −0.60 eV."]}, "run_times": {"this_property": ["Our DFT code, r²SCAN single point with density of states (14 atoms, 6×6×6 k-mesh, 12×12×12 k-mesh for the density of states, spin-polarised): 89 s on 16 vCPUs (AMD EPYC)."]}}